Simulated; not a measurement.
{"formula": "ZnScMo3O8", "space_group": "Cc", "property": "thermal expansion", "method": {"name": "the quasi-harmonic approximation to first order (Grüneisen's relation), by finite displacements in r²SCAN+U", "program": "The DFT code for the forces and stresses, with our own scripts for the phonons and their sums", "known_error": "In our test of r²SCAN on 31 insulators without moments, mostly simple and all bonded in three dimensions, which left out unsettled results, the mean coefficient near 300 K was typically 9% from the measured one, and nine in ten were within 20%."}, "notes": ["Wavevectors q are in the reciprocal axes of the conventional cell.", "The remaining notes are on the crystal's structure and ground state.", "The gap in r²SCAN+U may be too narrow, but a U on Mo or W can also open a gap in a crystal that is really a metal.", "r²SCAN+U can choose the wrong magnetic order, or give one to a crystal that really has none.", "With a U, an order of the d orbitals can distort a crystal far more than it really does."], "caution": "The crystal's structure or ground state is in some doubt; see the notes after the results.", "structure": {"cell": {"a": 6.078, "b": 10.665, "c": 9.732, "beta": 90.52}, "sites": [["Zn", "4a", 0, 0.165, 0], ["Sc", "4a", 0.0054, 0.1682, 0.6017], ["Mo", "4a", 0.2354, 0.4203, 0.8175], ["Mo", "4a", 0.2381, 0.0865, 0.3234], ["Mo", "4a", 0.4983, 0.1624, 0.8185], ["O", "4a", 0.0055, 0.3304, 0.7179], ["O", "4a", 0.2202, 0.2489, 0.4521], ["O", "4a", 0.2516, 0.0876, 0.7195], ["O", "4a", 0.2538, 0.4144, 0.2208], ["O", "4a", 0.2745, 0.26, 0.9446], ["O", "4a", 0.4829, 0.484, 0.9534], ["O", "4a", 0.4837, 0.3296, 0.7009], ["O", "4a", 0.4905, 0.0005, 0.9324]], "relaxed_in": "r²SCAN+U (U = 2.7 eV on Mo)", "starting_structure": "a calculated one from the Materials Project"}, "values": {"mean_linear_expansion_at_300_K_1e-6_per_K": null}, "ground_state": {"method": "r²SCAN+U", "program": "dft", "energy_above_hull_meV_per_atom": 63, "magnetic_order": "antiferromagnetic", "kind_of_order_is_decided_in_this_method": false}, "notes_on_the_results": {"notes": ["The expansion isn't settled, since its modes vary so much over the zone that these wavevectors don't stand for them, to judge by the learned potential PET-OMat, on a structure that the potential relaxed and DFT didn't. Also, its wavevectors have to be checked by a finer set, which would probably take longer than a run is given here. The numbers that follow may be far off, and aren't counted as results. The phonons are frozen waves at one special wavevector, in a supercell of 104 atoms, with the crystal pulled and pushed by up to 0.8%. The wavevectors were chosen from the lattice alone, since none of the learned potentials could guide the choice.", "At 300 K the mean linear coefficient is 3.6 × 10⁻⁶/K: 1.9 along a, 4.1 along b and 4.8 along c. The mean coefficient is 0.1 at 100 K, 2.2 at 200 K, 4.3 at 400 K, 4.7 at 500 K, 5.1 at 700 K, 5.4 at 1000 K and 5.4 at 1300 K, and averages 4.9 from 300 to 1000 K. The modes and the stiffness are kept as at 0 K, so above 300 K a real crystal's coefficient usually rises further than these do.", "At 300 K the coefficient is the mean Grüneisen parameter, 0.61, times the heat capacity, 2.60 J/(K cm³), over three times the bulk modulus, 145.6 GPa by Reuss's bound, all at the volume that zero-point motion gives at 0 K. The first two multiply to the thermal pressure coefficient, by which the pressure rises at fixed volume: 1.58 MPa/K. The full quasi-harmonic approximation, which lets the crystal soften as it swells and here, as a simplification, takes each frequency as a straight line in the strain, gives 3.7 × 10⁻⁶/K, and in insulators tends to overshoot.", "The lowest third of the modes, at 154 cm⁻¹ on average and with 48% of their kinetic energy on Mo, have a Grüneisen parameter of −0.19, and add −0.5 × 10⁻⁶/K to the mean coefficient. For the middle third (367 cm⁻¹, 69% on O) those are 1.17 and 2.4, and for the highest (554 cm⁻¹, 92% on O) 1.15 and 1.7. Each parameter may be off by 0.4 or more. Modes with a negative Grüneisen parameter cancel 20% of what the rest adds.", "In so low a symmetry the expansion's principal directions needn't be the cell's axes. The three principal coefficients are 1.5, 4.1 and 5.2 × 10⁻⁶/K at 300 K. The lowest lies at 18° to a, 90° to b and 72° to c, and the highest at 72° to a, 90° to b and 18° to c. At that rate β changes by +0.12° for each 1000 K.", "Zero-point motion changes the static crystal's volume by +0.60%, and warming to 300 K by a further +0.12%, which makes 12.22 Å³ per atom. That takes the bulk modulus from the static crystal's 148.2 GPa to 145.0. The heat capacity at 300 K is 19.1 J/(K·mol of atoms) at constant volume, and 19.2 at constant pressure.", "The calculated modes' frequencies follow, in cm⁻¹ at the volume of 0 K, with each one's Grüneisen parameter under an even pressure in brackets. At q = (0, 1/2, 0): 46 (−2.77), 49 (−0.51), 91 (−0.55), 92 (−0.85), 98 (−0.72), 112 (−0.34), 124 (−0.53), 127 (−0.92), 132 (−0.42), 138 (−1.03), 141 (0.32), 146 (0.93), 150 (0.07), 155 (−0.05), 158 (0.26), 170 (0.34), 175 (0.18), 185 (0.06), 188 (0.46), 198 (0.88), 206 (0.31), 209 (0.37), 220 (−0.20), 225 (0.06), 238 (−0.13), 240 (0.26), 251 (0.79), 255 (0.05), 271 (1.01), 283 (1.17), 285 (1.33), 300 (1.75), 300 (1.23), 305 (1.10), 331 (0.47), 337 (1.15), 363 (1.67), 373 (1.80), 381 (1.49), 385 (1.44), 395 (1.47), 400 (1.37), 411 (1.49), 415 (1.17), 422 (1.01), 427 (1.18), 427 (1.03), 431 (1.06), 440 (0.98), 442 (1.00), 454 (1.21), 457 (1.29), 461 (1.44), 470 (0.79), 473 (0.77), 476 (0.87), 477 (1.11), 484 (1.43), 494 (1.09), 501 (1.06), 510 (1.38), 516 (1.12), 518 (1.37), 527 (1.39), 530 (1.37), 542 (1.53), 552 (1.13), 555 (1.17), 558 (1.34), 571 (0.87), 608 (1.12), 614 (1.32), 625 (1.18), 635 (0.70), 642 (1.02), 659 (0.98), 680 (1.25), 717 (1.09).", "In DFT the crystal has no imaginary mode at the wavevectors that were calculated for these numbers, at the volume that it has at rest. It is stable throughout the zone in the learned potential PET-OMat, on a structure that the potential relaxed and DFT didn't. Left out are defects, melting and other changes of phase, and any anharmonicity beyond the modes' shift with strain. The spins are held in their order of 0 K at every temperature, so the change of volume as that order is lost, as in Invar, is left out too, as is their heat capacity. Heat's excitation of an ion's low-lying d or f levels isn't calculated, so where such levels are unequally filled the axes can be far off.", "A separate calculation of its harmonic spectrum, by frozen waves, found no imaginary mode at its own wavevectors.", "The remaining notes are on the crystal's structure and ground state.", "The crystal's relaxation began in space group P6_3mc with 26 atoms in the primitive cell, and didn't keep that symmetry.", "The magnetic order is undecided, since the lowest states are too close to rank with confidence.", "Against the structure on which the magnetic orders were first compared, the lowest one's relaxation strains the crystal by up to 2.9% and shifts atoms by up to 0.06 Å.", "A U works against bonds between atoms of Mo or W, and favours moments in their place. In this crystal, atoms of Mo or W have moments, and their polyhedra share edges or faces. Not all such neighbours really bond. But if these do, their moments, their couplings and the gap may be false, and a form with shorter bonds may be more stable. An oxide may also seem much more stable than it is: of 36 with such moments, the U lowered the energy above the hull in 28, and by over 100 meV per atom in 11."]}, "run_times": {"this_property": ["The learned potential PET-OMat, relaxation, and quasi-harmonic phonons in supercells (26-atom unit cell): 3.1 min on 16 vCPUs (Intel Xeon).", "r²SCAN+U single point, 418 runs (spin-polarised): from 48 s (52 atoms, 45 k-points) to 17 min (104 atoms, 24 k-points) on 16 vCPUs, summing to 28 h.", "Together these used 453 vCPU-hours."]}}